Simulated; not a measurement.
{"material": "amorphous Zn₅₃Sn₃₀Si₁₇ oxide", "family": "amorphous oxide semiconductors", "design": {"base": "Zn", "second": "Si", "second_percent": 17, "third": "Sn", "third_percent": 30, "fourth": null, "fourth_percent": 0}, "nominal_atomic_percent": {"O": 59.51, "Si": 6.88, "Sn": 12.15, "Zn": 21.46}, "method": "One cell of this glass, which learned potentials quenched from the melt and DFT then relaxed. One cell's values scatter about the glass's. Springs kept the hot anions from pairing. So fast a quench leaves more disorder than a real glass has, and the composition may really crystallise or unmix. VASP then calculated the cells in r²SCAN+rVV10 at one k-point, without spin. A cell counts as relaxed if no force is over 0.15 eV/Å. A learned potential proposes how the ions follow a strain or a field, and directions in which it slides are pinned. That can leave one cell's modulus a fifth too high. The moduli are Voigt's averages, an upper bound. Neighbours are counted within 1.32 times the cation's usual distance to its three nearest anions, and their means are over the cations. The mean bond length averages each kind of bond's median. The formation energy is from the elements' crystals and molecules, whose runs had their own cutoff and k-meshes, with no correction. The electrons' responses are plain r²SCAN's. ε∞ is from our DFT code, by perturbation theory on a 3×3×3 mesh, with the cells as VASP had relaxed them. The ions' part of κ is VASP's, with Born charges from a finite field at one k-point. The spectrum is VASP's, of independent electrons on a 3×3×3 mesh, with the empty bands raised by HSE06's shift. Tauc's line is fitted where α is 30,000 to 200,000 per cm, and no gap is given where it ends well below the cells' lowest transitions. The index is at 633 nm, from our DFT code's ε∞, with that spectrum's dispersion.", "check_against_measurements": {"summary": "Against measurements on dense films and bulk glasses of oxides and oxynitrides, this method's mean error, and its root-mean-square error in a change, were: density 1% low and 5% (45 cases); Young's modulus 18% low and 21% (29 cases); index 1% high and 3% (34 cases); dielectric constant κ 3% low and 37% (76 cases); Tauc gap 13% low and 23% (31 cases, and 1 with no value). Over amorphous materials of all sorts, they were 1% high and 2% for 50 bond lengths, and 1% high and 13% for 53 coordination numbers. No formation energy or thermal conductivity was compared. Those cases had ε∞ from VASP's finite field at one k-point, so the index and κ with our DFT code's ε∞ haven't been compared with measurements.", "properties": {"density": {"bar": "met", "least_change_taken_as_resolved": "12%"}, "Young's modulus": {"bar": "missed, with an error in a change of 21% (23% among films), against a bar of 11% and 64% for predicting no change", "least_change_taken_as_resolved": "26%"}, "refractive index": {"bar": "missed, with an error in a change of 4.1% among films, against a bar of 3.5% and 19% for predicting no change", "least_change_taken_as_resolved": "7%"}, "dielectric constant κ": {"bar": "missed, with an error in a change of 37% (45% among films), against a bar of 15% and 90% for predicting no change", "least_change_taken_as_resolved": "57%"}, "mean bond length": {"bar": "missed, with an error in a change of 2.7% among films, against a bar of 2% and 22% for predicting no change", "least_change_taken_as_resolved": "4%"}, "mean coordination number": {"bar": "missed, with an error in a change of 13% (15% among films), against a bar of 10% and 69% for predicting no change", "least_change_taken_as_resolved": "17%"}}}, "atoms_in_the_cell": {"O": 59, "Si": 7, "Sn": 12, "Zn": 21}, "density_g_per_cm3": 5.505, "youngs_modulus_gpa": 86.366, "mean_coordination": 4.8, "mean_bond_length_angstrom": 1.964, "formation_energy_ev_per_atom": -1.912, "static_dielectric_constant": 15.53, "refractive_index": 1.988, "bulk_modulus_gpa": 63.287, "shear_modulus_gpa": 33.934, "electronic_dielectric_constant": 3.803, "hse06_gap_between_levels_at_gamma_ev": 2.612, "failures": [], "structure_from_the_learned_potential": {"cubic_cell_side_angstrom": 10.659, "positions_angstrom": {"O": [[2.046, 8.03, 9.084], [4.544, 8.328, 0.321], [8.524, 1.089, 10.441], [9.697, 6.426, 8.164], [7.304, 4.929, 6.357], [0.596, 8.498, 3.644], [7.472, 9.386, 1.446], [10.294, 9.682, 8.677], [2.457, 2.033, 2.127], [7.398, 3.419, 0.624], [9.933, 7.789, 1.431], [3.615, 9.312, 5.907], [7.079, 10.031, 9.677], [8.099, 8.15, 3.723], [8.725, 5.312, 2.408], [8.501, 8.472, 6.509], [2.249, 2.807, 6.862], [6.921, 7.605, 8.171], [9.298, 3.278, 5.1], [5.986, 7.266, 5.832], [2.067, 5.017, 8.954], [1.818, 8.062, 1.438], [4.649, 4.377, 7.963], [7.974, 1.041, 2.12], [5.165, 4.447, 0.022], [1.12, 1.189, 4.342], [3.75, 1.552, 4.402], [1.19, 5.807, 2.801], [4.918, 1.403, 6.831], [3.072, 2.251, 9.733], [10.183, 2.785, 2.385], [2.852, 10.182, 3.158], [3.263, 7.202, 3.481], [0.169, 2.019, 9.987], [4.536, 10.359, 8.79], [5.832, 0.761, 0.932], [7.137, 4.745, 9.014], [4.346, 7.052, 8.228], [1.067, 4.057, 4.616], [3.828, 4.891, 5.275], [6.253, 9.786, 6.685], [5.576, 9.48, 3.832], [2.609, 10.507, 0.196], [9.218, 10.413, 4.364], [3.255, 5.856, 1.076], [0.219, 10.287, 1.634], [10.562, 0.928, 6.914], [0.563, 8.973, 6.202], [5.932, 2.26, 9.351], [5.426, 3.655, 2.877], [7.969, 1.402, 7.468], [6.154, 6.765, 2.344], [9.979, 4.466, 10.488], [6.654, 1.105, 4.526], [7.872, 7.205, 10.533], [10.423, 3.769, 7.385], [1.865, 6.293, 6.502], [9.891, 6.237, 5.016], [2.031, 10.435, 7.863]], "Si": [[0.389, 8.741, 2.024], [6.899, 8.308, 6.671], [0.524, 10.139, 7.305], [6.402, 3.653, 9.997], [2.386, 6.67, 2.158], [7.36, 0.162, 0.565], [2.503, 1.108, 3.41]], "Sn": [[0.529, 2.552, 5.828], [2.933, 4.694, 7.066], [5.974, 5.795, 7.569], [8.093, 7.161, 1.917], [9.308, 2.765, 0.621], [10.22, 4.612, 3.414], [6.284, 0.645, 8.188], [7.454, 10.155, 3.395], [4.969, 0.14, 5.265], [9.715, 8.387, 4.928], [3.51, 8.896, 7.886], [9.227, 5.116, 6.545]], "Zn": [[8.844, 8.208, 8.735], [10.218, 0.867, 3.047], [5.237, 5.201, 1.802], [5.382, 7.484, 3.948], [7.951, 1.975, 5.641], [3.5, 6.971, 10.111], [2.352, 8.822, 4.516], [9.462, 1.117, 8.694], [3.253, 1.506, 7.919], [1.703, 1.569, 0.454], [1.229, 9.636, 9.962], [0.968, 6.686, 8.168], [6.261, 8.303, 10.292], [0.578, 3.778, 9.172], [3.556, 9.41, 1.511], [8.699, 5.637, 9.826], [6.416, 2.289, 2.165], [4.376, 3.386, 4.357], [4.285, 0.869, 10.474], [2.149, 5.765, 4.631], [3.473, 4.082, 9.983]]}}, "structure_relaxed_by_dft": {"cubic_cell_side_angstrom": 10.591, "positions_angstrom": {"O": [[2.024, 8.001, 9.014], [4.466, 8.07, 0.318], [8.443, 1.101, 10.34], [9.565, 6.431, 8.145], [7.304, 4.815, 6.217], [0.59, 8.485, 3.59], [7.499, 9.298, 1.471], [10.269, 9.654, 8.633], [2.454, 2.089, 2.1], [7.282, 3.398, 0.586], [9.877, 7.736, 1.36], [3.618, 9.218, 5.838], [7.176, 9.858, 9.587], [8.068, 8.097, 3.729], [8.635, 5.283, 2.376], [8.482, 8.38, 6.517], [2.239, 2.928, 6.865], [6.772, 7.523, 8.099], [9.278, 3.288, 5.031], [5.988, 7.179, 5.738], [2.104, 5.08, 9.037], [1.825, 7.996, 1.396], [4.74, 4.195, 7.802], [7.944, 1.027, 2.097], [5.085, 4.471, 10.53], [1.131, 1.178, 4.313], [3.729, 1.615, 4.4], [1.099, 5.821, 2.798], [4.844, 1.307, 6.847], [3.011, 2.291, 9.739], [10.116, 2.771, 2.35], [2.893, 10.159, 3.12], [3.233, 7.148, 3.44], [0.163, 2.02, 9.917], [4.665, 10.064, 8.81], [5.806, 0.641, 0.921], [7.108, 4.656, 8.88], [4.201, 6.853, 8.016], [1.12, 4.005, 4.519], [3.849, 5.0, 5.312], [6.274, 9.728, 6.558], [5.535, 9.429, 3.774], [2.664, 10.434, 0.206], [9.179, 10.36, 4.363], [3.141, 5.668, 1.091], [0.24, 10.234, 1.549], [10.538, 0.958, 6.87], [0.624, 8.943, 6.161], [5.833, 2.159, 9.315], [5.339, 3.602, 2.838], [7.906, 1.435, 7.409], [6.114, 6.734, 2.334], [9.932, 4.465, 10.429], [6.594, 1.147, 4.489], [7.779, 7.161, 10.448], [10.33, 3.747, 7.366], [1.725, 6.214, 6.503], [9.851, 6.215, 4.978], [2.098, 10.419, 7.811]], "Si": [[0.4, 8.684, 1.967], [6.872, 8.23, 6.603], [0.579, 10.109, 7.276], [6.291, 3.616, 9.859], [2.34, 6.595, 2.141], [7.365, 0.112, 0.561], [2.512, 1.151, 3.383]], "Sn": [[0.564, 2.577, 5.795], [2.991, 4.806, 7.162], [5.949, 5.688, 7.394], [8.032, 7.152, 1.897], [9.211, 2.777, 0.603], [10.127, 4.578, 3.401], [6.277, 0.574, 8.125], [7.419, 10.099, 3.408], [4.915, 0.154, 5.202], [9.678, 8.351, 4.921], [3.492, 8.803, 7.809], [9.196, 5.136, 6.53]], "Zn": [[8.7, 8.269, 8.838], [10.152, 0.874, 3.023], [5.342, 5.144, 1.748], [5.27, 7.42, 3.911], [7.836, 2.116, 5.612], [3.394, 6.77, 9.964], [2.318, 8.814, 4.473], [9.423, 1.164, 8.609], [3.225, 1.639, 7.899], [1.642, 1.497, 0.485], [1.24, 9.584, 9.938], [0.877, 6.697, 8.166], [6.12, 8.21, 10.105], [0.627, 3.774, 9.12], [3.621, 9.312, 1.484], [8.609, 5.589, 9.767], [6.331, 2.22, 2.151], [4.342, 3.473, 4.386], [4.283, 0.886, 10.357], [2.106, 5.731, 4.647], [3.223, 4.029, 10.443]]}}, "run_times": ["r²SCAN response to a field in our DFT code, 4 runs (99 to 101 atoms): 25 to 33 s each on one H100."]}